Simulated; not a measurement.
{"formula": "Cu3Co(PO4)4", "space_group": "Pm", "property": "magnetic ground state among collinear orders", "method": {"name": "r²SCAN+U (U = 2.3 eV on Co)", "program": "dft", "known_error": "On oxides and halides with a U in our tests, it told rightly whether a magnet has a net moment or is an antiferromagnet in 158 of 184, missed measured ordered moments by 0.3 μB on average, and gave an order to 10 of 11 that really have none. Its competing phases and elements may have used one too. Put on one zero, their energies agreed within 0.13 meV per atom in nine of ten, but about one magnetic run in fifty ended in another state."}, "notes": ["The moments are spins alone, and a site's is that within a sphere whose radius is about 0.4 of its atom's shortest bond.", "A label such as O5 counts that element's sites, in the structure's order.", "r²SCAN binds monovalent Cu in oxides too weakly against divalent Cu and the metal, by about 0.1 eV for each Cu atom in our test against measurement. So it makes Cu₂O unstable against CuO and Cu, though the real one is stable.", "In our tests on oxides, the gap in r²SCAN with a U missed measured ones by 0.5 eV on average, and was about as often too wide as too narrow."], "caution": "Some of these results are doubtful; see the notes after them.", "structure": {"cell": {"a": 5.023, "b": 5.906, "c": 9.932, "beta": 93.37}, "sites": [["Cu", "1a", 0, 0, 0], ["Cu", "1a", 0.2311, 0, 0.5], ["Cu", "1b", 0.5038, 0.5, 0.8791], ["Co", "1b", 0.8253, 0.5, 0.3939], ["P", "1a", 0.42, 0, 0.8046], ["P", "1a", 0.805, 0, 0.2919], ["P", "1b", 0.327, 0.5, 0.5799], ["P", "1b", 0.9561, 0.5, 0.0812], ["O", "1a", 0.1094, 0, 0.326], ["O", "1a", 0.1221, 0, 0.8288], ["O", "1a", 0.4481, 0, 0.6509], ["O", "1a", 0.7739, 0, 0.1375], ["O", "1b", 0.0188, 0.5, 0.2328], ["O", "1b", 0.2736, 0.5, 0.7303], ["O", "1b", 0.62, 0.5, 0.5586], ["O", "1b", 0.6516, 0.5, 0.0527], ["O", "2c", 0.0922, 0.2992, 0.0132], ["O", "2c", 0.1585, 0.3066, 0.5067], ["O", "2c", 0.5775, 0.1986, 0.87], ["O", "2c", 0.6733, 0.2095, 0.3523]], "relaxed_in": "r²SCAN+U (U = 2.3 eV on Co)", "starting_structure": "a calculated one from the Materials Project"}, "values": {"magnetic_order": "antiferromagnetic", "kind_of_order_is_decided_in_this_method": false, "net_moment_μB_per_formula_unit": 0.0, "site_moments_μB": {"Co": [2.99, -2.99], "O5": [0.09, -0.09], "O7": [0.05, -0.05], "O12": [0.12, -0.12]}, "list_of_orders": [{"order": "the ground state's order (spins opposed in all of the Co–Co pairs at 5.02 Å, all at 5.91 Å and all at 9.93 Å)", "energy_meV_per_magnetic_atom": -38}, {"order": "spins opposed in none of the Co–Co pairs at 5.02 Å, all at 5.91 Å and none at 9.93 Å", "energy_meV_per_magnetic_atom": -37}, {"order": "spins opposed in all of the Co–Co pairs at 5.02 Å, none at 5.91 Å and all at 9.93 Å", "energy_meV_per_magnetic_atom": -0.8}, {"order": "spins opposed in all of the Co–Co pairs at 5.02 Å, none at 5.91 Å and none at 9.93 Å", "energy_meV_per_magnetic_atom": -0.8}, {"order": "parallel spins", "energy_meV_per_magnetic_atom": 0}]}, "ground_state": {"method": "r²SCAN+U", "program": "dft", "energy_above_hull_meV_per_atom": 87}, "notes_on_the_results": {"notes": ["By their coarse meshes of k-points, the list's energies can be several meV off.", "Spins are opposed in all of the Co–Co pairs at 5.02 Å and in all at 5.91 Å. The spins form alternating (1 1 −1) layers, 3.6 Å apart.", "This is the lowest state found from 13 collinear starts. The list's distances and energies, per Co, are from rougher runs with fewer k-points, on the structure relaxed from parallel spins. With the full k-points, and relaxed only where that promised a gain, this state lies 38 meV per Co below parallel spins. Relaxing this order promised next to no gain, so its structure is the one to which the parallel start relaxed. The list leaves out further states, from +0.1 up.", "The electrons with a U may settle in several states, and this is the lowest that a search found in this cell."]}}